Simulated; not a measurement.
{"formula": "Zr2Pt3Al5", "space_group": "Cmc2_1", "property": "orbital make-up of the electronic states", "method": {"name": "r²SCAN, with Löwdin's projections of the states", "program": "our DFT code", "known_error": "In our tests on 61 crystals, our DFT code and VASP agreed within 0.05 eV on a centre and 1 point on a share nine times in ten, but another choice of orbitals often changes a share by 10 to 60% of itself, and typically moves a centre by 0.1 eV, or by 0.3 for an early metal's d and 0.7 for a metal's p."}, "notes": ["Our DFT code projects the states on free atoms' orbitals, made orthogonal by Löwdin's method, and our own script averages over energy, so counts and shares are approximate.", "A shell's centre is the mean energy of the middle 80% of its filled states, over all its element's atoms, and its marks are the means around their 10% and 90% points. Its count includes its share of the bonds, so a formally empty shell has one too.", "Energies are from the Fermi level, and states are counted down to −12 eV, or −17 for Zr 4d and Al 3p. A shell may have gaps between its marks, so its centre is a mean and needn't be a level. Weight in a distant band can pull a mark far out, and the centre too.", "Densities of states are of both spins, and are converged to about 5%, except beside narrow peaks and in dips. Those at the Fermi level are averaged over about 0.1 eV, so beside a steep edge they take in its tail.", "The rest of the states lies in shells that aren't named, such as most elements' outer s, or in no orbital, as between the atoms. Most metals' empty p shells aren't projected on, so their neighbours' counts and shares take in part of that weight.", "These states are calculated without spin–orbit coupling, which would split Pt 5d."], "values": {"filled_shells": {"Zr 4d": {"electrons_per_atom": 3.0, "centre_eV": -2.33, "lower_mark_eV": -6.0, "upper_mark_eV": -0.3}, "Pt 5d": {"electrons_per_atom": 9.0, "centre_eV": -4.34, "lower_mark_eV": -5.8, "upper_mark_eV": -2.6}, "Al 3p": {"electrons_per_atom": 2.2, "centre_eV": -3.57, "lower_mark_eV": -7.5, "upper_mark_eV": -0.6}}, "states_at_the_fermi_level_per_eV_per_atom": 0.37, "mean_states_per_eV_per_atom_in_ranges_from_the_fermi_level": {"−1.5 to 0 eV": 0.54, "−0.3 to 0 eV": 0.41, "0 to 0.3 eV": 0.36, "0 to 1.5 eV": 0.35}, "shares_at_the_fermi_level_percent": {"Zr 4d": 43, "Al 3p": 33, "Pt 5d": 12, "the rest": 12}, "states_at_the_fermi_level_per_eV_per_atom_of_its_element": {"Zr 4d": 0.79, "Pt 5d": 0.15, "Al 3p": 0.24}}, "structure": {"cell": {"a": 4.176, "b": 24.406, "c": 6.636}, "sites": [["Zr", "4a", 0, 0.0205, 0], ["Zr", "4a", 0, 0.3272, 0.0224], ["Pt", "4a", 0, 0.1068, 0.7453], ["Pt", "4a", 0, 0.2747, 0.5434], ["Pt", "4a", 0, 0.4508, 0.7735], ["Al", "4a", 0, 0.1, 0.361], ["Al", "4a", 0, 0.2069, 0.8325], ["Al", "4a", 0, 0.2115, 0.2462], ["Al", "4a", 0, 0.3771, 0.4974], ["Al", "4a", 0, 0.4477, 0.1611]], "relaxed_in": "r²SCAN", "starting_structure": "a calculated one from the Alexandria database"}, "ground_state": {"method": "r²SCAN", "program": "our DFT code", "energy_above_hull_meV_per_atom": 14, "magnetic_order": "none"}, "notes_on_the_results": {"notes": ["Within 1.5 eV of the Fermi level the density of states, per eV and atom and averaged over about 0.1 eV, is highest (0.71) at +1.25 eV. Within 1.5 eV of the Fermi level it is lowest (0.18) at +0.95 eV."]}, "run_times": {"this_property": ["Our DFT code, r²SCAN single point with density of states (20 atoms, 486 k-points, 2,560-point k-mesh for the density of states): 3.8 min on 16 vCPUs (AMD EPYC)."]}}